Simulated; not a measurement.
{"formula": "PdPO4·H2O", "space_group": "C2/c", "property": "relaxed structure and formation energy", "method": {"name": "r²SCAN", "program": "dft", "known_error": "On oxides and halides in our tests, it missed measured formation enthalpies by 0.07 eV per atom and volumes by 1% on average. Its competing phases and elements may have used any of our builds. Put on one zero, their energies agreed within 0.13 meV per atom in nine of ten, but about one magnetic run in fifty ended in another state."}, "notes": ["A learned potential took the relaxation's first steps, and DFT finished it. No distortion of lower symmetry was looked for, except any that an order of spins or orbitals brings, so the crystal may be unstable against one.", "The hull is built from a list of measured and predicted phases of these elements, in the same method. Most of those were relaxed by a learned potential and then loosely by DFT, which in a few left the potential's cell as it was.", "In our tests the cohesive energies of 22 transition metals missed by 0.4 eV per atom on average, and a compound carries its elements' errors in proportion.", "The formation energy leaves out zero-point energy, which matters with so much hydrogen.", "A label such as O1 counts that element's sites, in the structure's order.", "Our list of phases has no other structure of this formula, so none was compared.", "Its gap is called direct or indirect in the zone of the magnetic cell, which is twice as large as the crystal's primitive cell and folds its bands.", "r²SCAN can choose the wrong magnetic order, or give one to a crystal that really has none."], "caution": "Some of these results are doubtful; see the notes after them.", "structure": {"cell": {"a": 6.931, "b": 7.553, "c": 7.466, "beta": 112.26}, "sites": [["Pd", "4c", 0.25, 0.25, 0], ["H", "8f", 0.0901, 0.0298, 0.7047], ["P", "4e", 0, 0.4197, 0.25], ["O", "4e", 0, 0.8942, 0.25], ["O", "8f", 0.0161, 0.304, 0.0873], ["O", "8f", 0.1999, 0.4653, 0.8297]], "relaxed_in": "r²SCAN", "before_relaxation": {"source": "a guess, made by putting other elements into another crystal's structure, and relaxing or resizing it with learned potentials", "space_group": "C2/c", "cell": {"a": 6.836, "b": 7.518, "c": 7.487, "beta": 111.04}, "sites": [["Pd", "4c", 0.25, 0.25, 0], ["H", "8f", 0.0918, 0.0431, 0.7045], ["P", "4e", 0, 0.4219, 0.25], ["O", "4e", 0, 0.8784, 0.25], ["O", "8f", 0.0131, 0.3061, 0.0861], ["O", "8f", 0.2024, 0.4644, 0.8275]]}}, "values": {"formation_energy_eV_per_atom": -1.391, "energy_above_hull_meV_per_atom": 0, "cohesive_energy_eV_per_atom": 4.32, "band_gap_eV": 1.24, "gap_is_direct": true, "least_direct_gap_eV": 1.24, "density_g_per_cm3": 4.03, "volume_Å3_per_atom": 10.05, "magnetic_order": "antiferromagnetic", "kind_of_order_is_decided_in_this_method": true, "net_moment_μB_per_formula_unit": 0.0, "dimensions_of_bonding": 3, "is_polar": false, "nearest_neighbours_Å": {"H–O": 1.0, "P–O": 1.53, "Pd–O": 2.01}, "neighbours": {"Pd": "6 O (4 at 2.01 and 2 at 2.29 Å)", "H": "1 O at 1.00 Å, facing 1 O at 1.64 Å (O–H···O 158°)", "P": "4 O (2 at 1.53 and 2 at 1.55 Å)", "O1": "2 H at 1.00 Å (110° apart) and 2 Pd at 2.29 Å (Pd–O–Pd 123°)", "O2": "1 P at 1.53 Å and 1 Pd at 2.01 Å (P–O–Pd 133°)", "O3": "1 P at 1.55 Å and 1 Pd at 2.01 Å (P–O–Pd 128°)"}, "lowest_mixture_of_other_formulas": [{"formula": "H3PO4", "space_group": "P2_1/c", "share_of_atoms": 0.444, "formation_energy_eV_per_atom": -1.61, "structure_is_from": "the Materials Project"}, {"formula": "Pd(PO4)(OH)", "space_group": "P-1", "share_of_atoms": 0.444, "formation_energy_eV_per_atom": -1.372, "structure_is_by_analogy": true}, {"formula": "PdO", "space_group": "P4_2/mmc", "share_of_atoms": 0.111, "formation_energy_eV_per_atom": -0.586, "structure_is_from": "the Materials Project"}], "energy_above_that_mixture_meV_per_atom": 0}, "notes_on_the_results": {"notes": ["Through its 6 O, Pd shares corners with 2 Pd (Pd–O–Pd 123°) and 4 P. Through its 4 O, P shares corners with 4 Pd.", "The formation energy is relative to fcc Pd (ferromagnetic in r²SCAN, unlike the real metal; the moments lower that metal by about 10 meV per Pd atom), H₂ molecules, black P (measured enthalpies usually start from red P or else from white P, which lies higher) and O₂ molecules.", "Without a U, the gap in r²SCAN of a compound with moments on an open d shell can be several times too narrow."]}, "run_times": {"relaxation_and_ground_state": ["The learned potential PET-MAD, first guess at the structure, which DFT may not use (18 atoms): 11 s on 4 vCPUs (Intel Xeon).", "r²SCAN single point, 2 runs (18 atoms): 7 s (96 k-points, light settings) and 8 s (48 k-points, spin-polarised) on 4 vCPUs (Intel Xeon).", "r²SCAN single point, 14 runs (spin-polarised): from 6 s (18 atoms, 96 k-points, light settings) to 36 s (36 atoms, 120 k-points) on 16 vCPUs (Intel Xeon), summing to 3.3 min.", "r²SCAN relaxation, 2 runs (spin-polarised, 8 steps): 19 s (18 atoms, 96 k-points) and 19 s (36 atoms, 24 k-points) on 16 vCPUs (Intel Xeon).", "r²SCAN single point with band energies, 2 runs (36 atoms, 120 k-points, spin-polarised): 30 s (bands at 34 k-points) and 51 s (bands at 86 k-points) on 16 vCPUs (Intel Xeon).", "Together these used 86 vCPU-minutes."]}}